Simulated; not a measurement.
{"material": "amorphous SiO₂/largely crystalline HfO₂ with an oxide layer of 75% Be and 25% Tb", "family": "dipole layers between amorphous silica and largely crystalline hafnia", "design": {"dopant": "Be", "codopant": "Tb", "share": 25}, "added_cations_1e14_per_cm2": {"Be": 5.44, "Tb": 1.81}, "method": "Learned potentials made this structure. NEP89 quenched the two films, and PET-MAD relaxed them, and then, with every mass set to 25 u, melted the middle of the stack at 5000 K, held it at 3200 K for 4.5 ps, cooled it to 1400 K in 9 ps and then to 100 K, and relaxed it. r²SCAN in our DFT code at 500 eV (PAW, Γ point, dipole correction) then relaxed it for up to 12 steps, towards 0.12 eV/Å. Atoms tagged 0 stayed where the potentials put them, and those tagged 2 moved as one body. The undoped stacks' and crystalline oxides' values were calculated beforehand in our DFT code, with the same PAW files. A threshold shift is the vacuum step of a blank, which is the same stack with a layer of HfO₂, less this stack's. The learned potential is poor for open 4f shells, so it melted Y in place of Tb, and only the DFT relaxation tells the two apart. There Tb is trivalent, with its 4f electrons held in the core, so their levels are left out of the gap.", "check_against_measurements": "This method missed its check: for six elements, differences between mean shifts were 0.32 V off, where 0.25 was allowed and predicting no change gives 0.44. That supports a large change's direction, and not its size. The other quantities are unchecked. No measured shift was compared for Be. No measured shift was compared for Tb.", "limits": "There is no silicon channel, gate metal or fixed charge, and the layer was put at the interface by hand. The potentials have no explicit long-range electrostatics. PET-MAD's energies favour large dipoles more than r²SCAN's do, so it probably exaggerates differences between layers. The slab's free faces can set its gap. The melt's height is fixed by an assumed volume for each oxide, which the added thickness mostly repeats.", "note": "This is one small glass. Its step scatters from glass to glass by 0.6 to 1.2 V, depending on the layer, so only the mean of many is a prediction. A state's shares are as our DFT code divides it among the atoms, and another division would give other shares.", "caution": "Some of these results are doubtful; see the notes after them.", "zero_of_the_shifts": "The blank only adds HfO₂ to HfO₂, which should shift nothing, yet its vacuum step lies 0.26 ± 0.05 V from that of the stack with no layer, for an unknown cause. So the zero of these shifts is unsure by about that much, and those from the blank were mostly more negative than the measured ones. This layer's mean shift is negative from the blank and positive from the stack with no layer, so the calculation doesn't show which way it moves a threshold.", "threshold_shift_of_all_cells_V": {"mean": -0.131, "standard_error": 0.073, "cells": 128, "mean_from_the_stack_with_no_layer": 0.133}, "r2SCAN": {"vacuum_step_hafnia_less_silica_eV": -0.29, "slab_gap_eV": 4.337, "highest_filled_state_shares": {"Si": 0.0, "O": 0.95, "Hf": 0.05, "Tb": 0.0, "Be": 0.0}, "lowest_empty_state_shares": {"Si": 0.01, "O": 0.45, "Hf": 0.52, "Tb": 0.01, "Be": 0.01}, "threshold_shift_V": -1.623, "largest_force_left_eV_per_angstrom": 0.082, "dopants": {"Be": {"effective_coordination_number": 3.12, "oxygen_bond_angstrom": 1.567, "share_of_its_oxygens_on_Si": 0.53, "share_of_its_oxygens_on_Hf": 0.65}, "Tb": {"effective_coordination_number": 6.48, "oxygen_bond_angstrom": 2.315, "share_of_its_oxygens_on_Si": 0.46, "share_of_its_oxygens_on_Hf": 0.69}}, "Si_O_Si_bridges": 42, "oxygens_on_one_Si": 12, "O_O_bonds": 0}, "structure_from_the_learned_potentials": {"cell_angstrom": [10.5, 10.5, 28.0], "elements": "Si Si O O O O Si Si O Si Si Si O O Si O O O O O Si Si Si O Si Si O O Si Si O Si O O O O O Si Si O O O O O O O O O O O Si O Si O O O Si O O O Si O O O O O O O O Si Si O O O O O O O O Hf Hf O Hf Hf O O Hf O O Hf Hf O O O Hf O O O O O O O Hf O O Hf Hf Hf Hf O O Hf Hf O O O Hf Hf O O O O O O Hf O O Hf Hf O O O O Hf O O Hf O O O Hf O Hf O O O O Tb Tb Be O O Be O Be Be Be O Be O O", "tags": "01010001011101111101010101100000111011110001101110110101101000011001101012222211222222211221121212121111111222211221222111212212121221111122111111111111111111111", "positions_angstrom": [[0.085, 1.847, 6.318], [1.098, 8.192, 9.35], [5.733, 1.923, 8.98], [1.719, 5.803, 16.87], [9.48, 2.924, 5.687], [9.494, 8.159, 6.258], [8.336, 3.964, 6.313], [1.186, 10.065, 11.778], [6.788, 7.422, 6.028], [3.207, 4.178, 11.217], [6.939, 1.968, 10.103], [1.144, 2.429, 12.244], [6.843, 3.628, 5.739], [3.834, 8.238, 12.433], [4.364, 7.087, 11.38], [3.362, 5.795, 11.178], [7.214, 3.451, 10.76], [9.624, 7.828, 13.084], [8.656, 5.58, 6.209], [6.275, 4.401, 13.881], [0.212, 9.227, 6.609], [8.57, 4.345, 10.95], [4.4, 2.756, 8.585], [8.105, 7.973, 17.041], [8.275, 7.118, 6.69], [8.769, 7.185, 9.775], [1.647, 9.059, 10.604], [4.267, 8.167, 5.246], [3.259, 9.254, 5.997], [3.869, 7.798, 8.365], [1.657, 8.867, 5.885], [5.261, 3.991, 6.0], [3.97, 3.56, 12.534], [8.246, 5.798, 10.358], [1.738, 9.547, 13.24], [4.216, 2.88, 5.375], [5.648, 6.478, 12.197], [7.009, 0.725, 12.928], [6.042, 6.096, 13.749], [3.74, 3.44, 9.883], [1.594, 2.156, 5.769], [10.28, 0.24, 6.122], [2.362, 7.375, 8.793], [4.617, 7.734, 9.875], [1.73, 1.069, 11.539], [8.092, 7.309, 8.31], [8.334, 1.553, 9.363], [1.652, 3.733, 11.404], [4.08, 2.281, 14.967], [3.715, 9.208, 7.567], [3.278, 3.303, 13.989], [8.314, 8.36, 10.795], [5.203, 6.975, 5.926], [1.82, 2.609, 13.743], [8.313, 3.641, 7.894], [10.08, 10.043, 11.822], [8.907, 8.992, 12.168], [0.012, 2.103, 7.919], [10.4, 7.176, 9.741], [4.516, 6.73, 7.365], [3.172, 1.799, 6.046], [5.078, 5.465, 5.3], [3.427, 1.845, 7.657], [10.111, 2.258, 12.521], [9.752, 3.659, 10.054], [3.462, 0.288, 5.489], [4.916, 3.97, 7.612], [5.745, 0.758, 13.892], [6.635, 1.009, 11.369], [9.313, 2.744, 8.788], [3.109, 8.746, 13.798], [0.502, 9.185, 8.227], [0.416, 9.402, 18.824], [4.286, 4.214, 20.941], [1.81, 2.459, 22.698], [4.619, 5.964, 22.752], [9.868, 2.456, 22.753], [1.81, 5.961, 22.699], [3.851, 9.703, 14.903], [9.323, 2.49, 17.508], [3.176, 9.461, 21.226], [7.058, 9.462, 22.697], [5.764, 7.71, 22.327], [0.512, 4.206, 22.328], [4.286, 0.712, 20.942], [1.758, 7.711, 20.74], [0.511, 7.707, 22.327], [2.096, 3.341, 16.896], [10.1, 4.432, 17.302], [0.514, 0.707, 22.328], [8.427, 9.46, 21.225], [5.157, 6.727, 14.876], [7.626, 3.611, 16.861], [9.538, 0.708, 20.94], [0.97, 4.561, 15.61], [7.009, 7.707, 20.74], [0.043, 0.815, 17.152], [1.81, 9.459, 22.698], [5.707, 9.341, 18.352], [7.06, 5.962, 22.7], [10.334, 5.999, 14.605], [0.321, 7.974, 16.816], [6.552, 4.189, 18.456], [2.958, 9.559, 19.089], [2.893, 2.48, 19.124], [1.609, 7.566, 18.52], [1.461, 4.331, 18.662], [3.175, 5.963, 21.226], [5.761, 0.71, 22.328], [4.618, 9.46, 22.752], [7.056, 2.459, 22.697], [3.994, 9.621, 17.307], [9.431, 9.455, 17.387], [9.869, 5.958, 22.75], [1.758, 4.21, 20.742], [5.737, 6.108, 18.132], [8.425, 2.457, 21.226], [8.426, 5.958, 21.225], [4.616, 2.463, 22.754], [8.172, 9.539, 19.11], [8.08, 2.453, 19.113], [3.217, 7.862, 17.19], [9.536, 4.206, 20.942], [8.901, 4.617, 12.529], [3.176, 2.462, 21.225], [7.008, 0.709, 20.741], [0.315, 2.532, 18.94], [5.761, 4.211, 22.329], [1.418, 0.726, 18.718], [7.006, 4.212, 20.742], [9.961, 2.351, 15.27], [1.759, 0.712, 20.741], [9.537, 7.709, 20.938], [6.968, 7.636, 18.564], [7.867, 1.916, 13.69], [2.883, 5.864, 19.101], [6.762, 0.679, 18.595], [2.698, 0.658, 17.13], [4.287, 7.712, 20.939], [9.868, 9.458, 22.752], [3.882, 2.369, 17.349], [0.282, 6.067, 19.038], [0.409, 8.032, 14.841], [5.544, 2.344, 18.717], [2.886, 4.693, 14.724], [5.048, 3.964, 16.852], [10.055, 9.873, 15.212], [6.397, 2.627, 15.307], [3.982, 5.935, 16.507], [9.367, 2.227, 13.81], [7.68, 6.278, 13.86], [2.325, 7.586, 14.601], [10.366, 0.835, 15.605], [8.036, 0.767, 17.068], [4.623, 0.59, 14.908], [9.546, 5.584, 18.298], [7.714, 4.743, 13.451], [5.225, 0.838, 16.582], [9.206, 6.351, 13.521], [7.755, 9.784, 12.96], [8.158, 5.798, 18.963]]}, "structure_after_r2SCAN": {"cell_angstrom": [10.5, 10.5, 28.0], "elements": "Si Si O O O O Si Si O Si Si Si O O Si O O O O O Si Si Si O Si Si O O Si Si O Si O O O O O Si Si O O O O O O O O O O O Si O Si O O O Si O O O Si O O O O O O O O Si Si O O O O O O O O Hf Hf O Hf Hf O O Hf O O Hf Hf O O O Hf O O O O O O O Hf O O Hf Hf Hf Hf O O Hf Hf O O O Hf Hf O O O O O O Hf O O Hf Hf O O O O Hf O O Hf O O O Hf O Hf O O O O Tb Tb Be O O Be O Be Be Be O Be O O", "tags": "01010001011101111101010101100000111011110001101110110101101000011001101012222211222222211221121212121111111222211221222111212212121221111122111111111111111111111", "positions_angstrom": [[0.085, 1.847, 6.318], [1.077, 8.164, 9.332], [5.733, 1.923, 8.98], [1.452, 5.697, 16.629], [9.48, 2.924, 5.687], [9.494, 8.159, 6.258], [8.336, 3.964, 6.313], [1.098, 10.084, 11.692], [6.788, 7.422, 6.028], [3.128, 4.177, 11.146], [6.937, 1.932, 10.077], [1.001, 2.443, 12.068], [6.843, 3.628, 5.739], [3.768, 8.233, 12.312], [4.332, 7.067, 11.316], [3.318, 5.786, 11.115], [7.186, 3.412, 10.742], [9.513, 7.733, 12.892], [8.656, 5.58, 6.209], [6.146, 4.382, 13.783], [0.212, 9.227, 6.609], [8.518, 4.331, 10.933], [4.4, 2.756, 8.585], [7.842, 7.874, 16.765], [8.275, 7.118, 6.69], [8.752, 7.168, 9.762], [1.599, 9.045, 10.575], [4.267, 8.167, 5.246], [3.259, 9.254, 5.997], [3.869, 7.798, 8.365], [1.657, 8.867, 5.885], [5.261, 3.991, 6.0], [3.859, 3.48, 12.431], [8.206, 5.801, 10.374], [1.68, 9.586, 13.135], [4.216, 2.88, 5.375], [5.611, 6.47, 12.121], [6.883, 0.619, 12.825], [5.935, 6.082, 13.689], [3.691, 3.446, 9.832], [1.594, 2.156, 5.769], [10.28, 0.24, 6.122], [2.362, 7.375, 8.793], [4.636, 7.729, 9.836], [1.603, 1.087, 11.377], [8.092, 7.309, 8.31], [8.349, 1.544, 9.356], [1.561, 3.761, 11.287], [3.893, 2.152, 14.79], [3.715, 9.208, 7.567], [3.118, 3.219, 13.854], [8.248, 8.395, 10.678], [5.203, 6.975, 5.926], [1.631, 2.585, 13.588], [8.313, 3.641, 7.894], [9.992, 10.036, 11.764], [8.822, 8.969, 12.076], [0.012, 2.103, 7.919], [10.383, 7.142, 9.723], [4.516, 6.73, 7.365], [3.172, 1.799, 6.046], [5.078, 5.465, 5.3], [3.427, 1.845, 7.657], [9.956, 2.274, 12.297], [9.722, 3.702, 10.025], [3.462, 0.288, 5.489], [4.916, 3.97, 7.612], [5.595, 0.638, 13.75], [6.568, 0.909, 11.261], [9.313, 2.744, 8.788], [2.994, 8.685, 13.657], [0.502, 9.185, 8.227], [0.139, 9.288, 18.565], [4.008, 4.088, 20.674], [1.532, 2.332, 22.432], [4.341, 5.837, 22.486], [9.59, 2.33, 22.486], [1.532, 5.835, 22.432], [3.732, 9.591, 14.79], [9.087, 2.384, 17.275], [2.898, 9.334, 20.959], [6.781, 9.336, 22.43], [5.486, 7.583, 22.06], [0.234, 4.08, 22.061], [4.008, 0.585, 20.675], [1.48, 7.585, 20.473], [0.233, 7.581, 22.06], [1.899, 3.247, 16.66], [9.869, 4.314, 17.034], [0.236, 0.581, 22.061], [8.149, 9.333, 20.958], [4.992, 6.708, 14.768], [7.419, 3.547, 16.649], [9.26, 0.582, 20.674], [0.755, 4.423, 15.364], [6.731, 7.581, 20.473], [-0.21, 0.7, 16.909], [1.532, 9.333, 22.432], [5.458, 9.202, 18.109], [6.782, 5.836, 22.433], [10.219, 5.921, 14.402], [0.057, 7.856, 16.58], [6.308, 4.089, 18.234], [2.682, 9.45, 18.839], [2.626, 2.345, 18.875], [1.329, 7.446, 18.269], [1.208, 4.217, 18.408], [2.897, 5.837, 20.959], [5.483, 0.584, 22.061], [4.34, 9.334, 22.485], [6.778, 2.333, 22.43], [3.745, 9.491, 17.09], [9.168, 9.342, 17.118], [9.591, 5.831, 22.483], [1.481, 4.084, 20.476], [5.48, 6.0, 17.92], [8.147, 2.331, 20.96], [8.148, 5.832, 20.958], [4.338, 2.337, 22.487], [7.918, 9.44, 18.825], [7.83, 2.309, 18.853], [2.919, 7.767, 16.948], [9.258, 4.08, 20.675], [8.803, 4.613, 12.523], [2.898, 2.336, 20.958], [6.73, 0.583, 20.474], [0.063, 2.418, 18.688], [5.483, 4.085, 22.062], [1.166, 0.604, 18.457], [6.728, 4.085, 20.476], [9.819, 2.277, 15.037], [1.481, 0.586, 20.474], [9.259, 7.583, 20.671], [6.718, 7.522, 18.301], [7.725, 1.84, 13.524], [2.635, 5.736, 18.827], [6.507, 0.566, 18.318], [2.467, 0.547, 16.882], [4.009, 7.586, 20.672], [9.59, 9.331, 22.485], [3.655, 2.252, 17.138], [0.014, 5.946, 18.782], [0.272, 7.94, 14.639], [5.3, 2.236, 18.504], [2.729, 4.616, 14.553], [4.834, 3.845, 16.64], [9.897, 9.785, 14.94], [6.212, 2.532, 15.141], [3.728, 5.819, 16.336], [9.215, 2.186, 13.594], [7.571, 6.252, 13.835], [2.18, 7.491, 14.362], [10.174, 0.74, 15.368], [7.778, 0.692, 16.768], [4.49, 0.477, 14.792], [9.296, 5.467, 18.017], [7.595, 4.725, 13.433], [5.031, 0.727, 16.415], [9.081, 6.261, 13.36], [7.643, 9.691, 12.89], [7.913, 5.674, 18.696]]}, "notes_on_the_results": {"known_limit": "Where our DFT code holds a lanthanide's 4f shell in the core, it uses pslibrary's PAW files with an added f projector. That projector was set by agreement with VASP, so a repeat in VASP isn't wholly independent. "}, "run_times": ["melt and quench of 2 cells with the learned potential PET-MAD, 64 runs (161 atoms): 2,638 to 6,477 s each on 4 vCPUs (AMD EPYC, Intel Xeon).", "r²SCAN relaxation in our DFT code, 128 runs (161 atoms): 132 to 972 s each on 16 vCPUs (AMD EPYC, Intel Xeon).", "HSE06 single point in our DFT code, 4 runs (161 atoms): 801 to 875 s each on 16 vCPUs (AMD EPYC, Intel Xeon)."]}